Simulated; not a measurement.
{"formula": "TiV3(PO4)6", "space_group": "R3", "property": "band gap", "method": {"name": "HSE06, without phonons or spin–orbit coupling", "program": "dft", "known_error": "In our tests on seven magnetic oxides of Ti or V, HSE06's gap was 0.9 to 2.2 eV wider than the measured one."}, "notes": ["HSE06's band edges were sought on its k-mesh, at points where the ground state's bands lie at or near their edges, and where its own levels pointed to a narrower gap. So a place that symmetry doesn't fix is usually taken from those bands, and is only rough.", "HSE06 can hold up moments and open a false gap in a compound that is really a metal, as many with one d electron or a mixed valence are.", "Coordinates of k are in the reciprocal axes of the conventional cell.", "The remaining notes are on the crystal's structure and ground state.", "r²SCAN+U can choose the wrong magnetic order, or give one to a crystal that really has none.", "A U can give moments to a compound with one d electron that really has none, as it does the metal SrVO₃, and VO₂, whose ions really pair."], "caution": "The crystal's structure or ground state is in some doubt; see the notes after the results.", "values": {"band_gap_eV": 2.07, "gap_type": "direct", "valence_top_at": "near k = (0.34, −0.21, 0.32)", "conduction_bottom_at": "near k = (0.34, −0.21, 0.32)", "least_direct_gap_eV": 2.07, "sizes_of_the_largest_moments_within_atomic_spheres_μB": {"V": 0.8}}, "structure": {"cell": {"a": 8.379, "c": 21.439}, "sites": [["Ti", "3a", 0, 0, 0.0004], ["V", "3a", 0, 0, 0.2209], ["V", "3a", 0, 0, 0.4986], ["V", "3a", 0, 0, 0.7181], ["P", "9b", 0.0024, 0.2827, 0.1097], ["P", "9b", 0.0576, 0.673, 0.277], ["O", "9b", -0.0018, 0.8183, 0.5503], ["O", "9b", 0.0604, 0.2107, 0.0544], ["O", "9b", 0.0589, 0.2103, 0.7681], ["O", "9b", 0.0035, 0.8235, 0.2692], ["O", "9b", 0.153, 0.4875, 0.1179], ["O", "9b", 0.1791, 0.7286, 0.6181], ["O", "9b", 0.1541, 0.4816, 0.8363], ["O", "9b", 0.1841, 0.7283, 0.3334]], "relaxed_in": "r²SCAN+U (U = 1.4 eV on Ti and 1 eV on V)", "starting_structure": "a calculated one from the Materials Project"}, "ground_state": {"method": "r²SCAN+U", "program": "dft", "energy_above_hull_meV_per_atom": 29, "band_gap_eV": 0.73, "magnetic_order": "ferromagnetic", "kind_of_order_is_decided_in_this_method": false}, "notes_on_the_results": {"notes": ["Both edges belong to the majority spin.", "The valence bands are as high at the zone-boundary point k = (0, 0.5, 1), to within 0.01 eV.", "The remaining notes are on the crystal's structure and ground state.", "The magnetic order is undecided, since the lowest states are too close to rank with confidence. The spins lie 8.4 Å or more apart and hardly couple, so they would be paramagnetic at all but the lowest temperatures."]}, "run_times": {"this_property": ["HSE06 single point with band energies (34 atoms, 16 k-points, bands at 5 k-points, spin-polarised): 2.5 min on 16 vCPUs (AMD EPYC)."]}}